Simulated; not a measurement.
{"formula": "BaVOF4", "space_group": "Pca2_1", "property": "magnetic ordering temperature, exchange couplings and magnons", "method": {"name": "r²SCAN+U (U = 1 eV on V) fit to collinear orders' energies, with a classical Monte Carlo", "program": "The DFT code and UppASD 6.0.2", "known_error": "On oxides and fluorides with a U it was mostly too low, and came within a quarter of the measured ordering temperature for 7 of 9 in our first test but only 1 of 11 in a second, where it gave 0.1 to 2 times the measured one, and it was far too high for a ferromagnetic iodide."}, "notes": ["These values belong to the calculated collinear order, which may well not be the real one, and another order would have others.", "The couplings are from the energies of collinear orders, with the relaxed crystal held. 14 runs were made, in cells of up to 56 atoms. The k-meshes have 16 to 36 points.", "The Curie–Weiss temperature is much rougher than an ordering temperature, and can have the wrong sign where couplings compete.", "A coupling's neighbours are the number of such pairs that an atom of its first site has, on average.", "With the same couplings, quantum spins S would have mean-field and Curie–Weiss temperatures (S + 1)/S times as large as these classical ones.", "With a U the couplings and magnons may still be too strong. Classical spins order too low, which can hide that in the temperature.", "The remaining notes are on the crystal's structure and ground state.", "In our tests on five chlorides and bromides, the gap in r²SCAN with a U was up to 1.5 eV too narrow. We have tested no fluoride, whose gap may be several eV too narrow.", "r²SCAN+U can choose the wrong magnetic order, or give one to a crystal that really has none.", "A U can give moments to a compound with one d electron that really has none, as it does the metal SrVO₃, and VO₂, whose ions really pair."], "caution": "Some of these results are doubtful; see the notes after them.", "structure": {"cell": {"a": 13.657, "b": 5.195, "c": 5.451}, "sites": [["Ba", "4a", 0.0951, 0.2382, 0], ["V", "4a", 0.1747, 0.7993, 0.4964], ["O", "4a", 0.2466, 0.9277, 0.2707], ["F", "4a", 0.0801, 0.6618, 0.2727], ["F", "4a", 0.0824, 0.684, 0.7476], ["F", "4a", 0.0865, 0.0901, 0.5058], ["F", "4a", 0.2326, 0.4775, 0.5287]], "relaxed_in": "r²SCAN+U (U = 1 eV on V)", "starting_structure": "a guess, made by putting other elements into another crystal's structure, and relaxing or resizing it with learned potentials"}, "values": {"curie_temperature_K": null, "mean_field_temperature_K": 105, "curie_weiss_temperature_K": 105, "model_keeps_the_order": true, "magnon_bandwidth_meV": 102, "spin_wave_stiffness_meV_Å2": 7.9, "exchange_stiffness_pJ_per_m": 0.03, "mean_spins_with_what_they_induce_μB": {"V": 1.0}, "chief_couplings": [{"pair": "V–V", "distance_Å": 3.41, "neighbours": 2, "J_meV": 12.7}, {"pair": "V–V", "distance_Å": 5.2, "neighbours": 2, "J_meV": 0.03}, {"pair": "V–V", "distance_Å": 5.45, "neighbours": 2, "J_meV": 0.8}, {"pair": "V–V", "distance_Å": 5.88, "neighbours": 2, "J_meV": 0.01}, {"pair": "V–V", "distance_Å": 6.22, "neighbours": 2, "J_meV": 0.0}]}, "ground_state": {"method": "r²SCAN+U", "program": "dft", "energy_above_hull_meV_per_atom": 0, "magnetic_order": "ferromagnetic", "kind_of_order_is_decided_in_this_method": false}, "notes_on_the_results": {"notes": ["They are fitted to E = −Σ J e·e over pairs of unit vectors, so a positive J favours parallel spins. There are 7 couplings, out to 7.1 Å, which take in those of longer bonds. Of the couplings, 2 are too small to tell from none, and taken as none. The fit has no separate term for one bond within that reach, at 6.22 Å, so its coupling is either missing or taken in by others. The fit misses the energies by 0.00 meV per spin, where those energies span 25 meV per spin.", "All of one atom's couplings add up to: V +27.1 meV.", "In the model this order is stable against every small turn, so no spiral, canting or other order lies lower.", "In a classical Monte Carlo (UppASD) it orders at 8.9 K, against 105 K in mean field. Its couplings of over a twentieth of the strongest join the spins only into chains. The Monte Carlo's figure then rests on what little holds the order together, and on the shape of the sample that was simulated, so it isn't given as a value. Whether and where the real crystal orders would also depend on quantum fluctuations and on the anisotropy, which is left out.", "The magnons are from linear spin-wave theory without anisotropy. Their stiffness is the geometric mean of three principal values that run from 1.1 to 240 meV Å².", "The remaining notes are on the crystal's structure and ground state.", "The magnetic order is undecided, since the lowest states are too close to rank with confidence."]}, "run_times": {"this_property": ["r²SCAN+U single point, 13 runs (spin-polarised): from 19 s (28 atoms, 36 k-points) to 40 s (56 atoms, 16 k-points) on 16 vCPUs, summing to 5.3 min.", "r²SCAN+U single point (28 atoms, 36 k-points, spin-polarised): 48 s on 4 vCPUs (AMD EPYC).", "UppASD, classical Heisenberg Monte Carlo temperature scan with the model's ground state and spin waves (4 spins and 20 couplings per cell, supercells of some thousands of spins): 33 s on 16 vCPUs (AMD EPYC).", "Together these used 97 vCPU-minutes."]}}